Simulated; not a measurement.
{"formula": "Ba8Bi5As", "space_group": "I-4", "property": "orbital make-up of the electronic states", "method": {"name": "r²SCAN+rVV10, with Löwdin's projections of the states", "program": "our DFT code", "known_error": "In our tests on 61 crystals, our DFT code and VASP agreed within 0.05 eV on a centre and 1 point on a share nine times in ten, but another choice of orbitals often changes a share by 10 to 60% of itself, and typically moves a centre by 0.1 eV, or by 0.3 for an early metal's d and 0.7 for a metal's p."}, "notes": ["Our DFT code projects the states on free atoms' orbitals, made orthogonal by Löwdin's method, and our own script averages over energy, so counts and shares are approximate.", "A shell's centre is the mean energy of the middle 80% of its filled states, over all its element's atoms, and its marks are the means around their 10% and 90% points. Its count includes its share of the bonds, so a formally empty shell has one too.", "Energies are from the Fermi level, and states are counted down to −17 eV. A shell may have gaps between its marks, so its centre is a mean and needn't be a level. Weight in a distant band can pull a mark far out, and the centre too.", "Densities of states are of both spins, and are converged to about 5%, except beside narrow peaks and in dips. Those at the Fermi level are averaged over about 0.1 eV, so beside a steep edge they take in its tail.", "The rest of the states lies in shells that aren't named, such as most elements' outer s, or in no orbital, as between the atoms. Most metals' empty p shells aren't projected on, so their neighbours' counts and shares take in part of that weight.", "The empty d shell of Ba is projected on for the shares, and not for the counts.", "The d shell of Ba is wide enough to take in part of the neighbours' states, so its weight at the Fermi level can be too high.", "These states are calculated without spin–orbit coupling, which would split Ba 5p and Bi 6p."], "caution": "The crystal's structure or ground state is in some doubt; see the notes after the results.", "structure": {"cell": {"a": 10.466, "c": 10.507}, "sites": [["Ba", "8g", 0.0709, 0.1895, 0.3005], ["Ba", "8g", 0.0723, 0.3277, 0.9556], ["Bi", "2a", 0, 0, 0], ["Bi", "8g", 0.1224, 0.2501, 0.6285], ["As", "2c", 0, 0.5, 0.25]], "relaxed_in": "r²SCAN+rVV10", "starting_structure": "a calculated one from the Alexandria database"}, "values": {"filled_shells": {"Ba 5p": {"electrons_per_atom": 6.0, "centre_eV": -13.31, "lower_mark_eV": -13.7, "upper_mark_eV": -13.1}, "Bi 6s": {"electrons_per_atom": 1.8, "centre_eV": -9.41, "lower_mark_eV": -10.0, "upper_mark_eV": -9.3}, "Bi 6p": {"electrons_per_atom": 4.7, "centre_eV": -0.83, "lower_mark_eV": -1.7, "upper_mark_eV": -0.2}, "As 4s": {"electrons_per_atom": 1.8, "centre_eV": -8.79, "lower_mark_eV": -9.2, "upper_mark_eV": -8.8}, "As 4p": {"electrons_per_atom": 4.9, "centre_eV": -0.79, "lower_mark_eV": -1.6, "upper_mark_eV": -0.3}}, "states_at_the_fermi_level_per_eV_per_atom": 1.0, "mean_states_per_eV_per_atom_in_ranges_from_the_fermi_level": {"−1.5 to 0 eV": 1.33, "−0.3 to 0 eV": 1.29, "0 to 0.3 eV": 0.46, "0 to 1.5 eV": 0.098}, "shares_at_the_fermi_level_percent": {"Bi 6p": 69, "Ba 5d": 21, "As 4p": 6, "the rest": 4}, "states_at_the_fermi_level_per_eV_per_atom_of_its_element": {"Ba 5d": 0.37, "Bi 6s": 0.009, "Bi 6p": 1.92, "As 4s": 0.009, "As 4p": 0.8}}, "ground_state": {"method": "r²SCAN+rVV10", "program": "our DFT code", "energy_above_hull_meV_per_atom": 35, "magnetic_order": "none"}, "notes_on_the_results": {"notes": ["Within 1.5 eV of the Fermi level the density of states, per eV and atom and averaged over about 0.1 eV, is highest (2.07) at −0.85 eV. It stays above half of that from −1.13 to −0.03 eV. Unaveraged, it is under 0.002, as in a gap or a very light band, from about +0.48 to +1.53 eV.", "The remaining notes are on the crystal's structure and ground state.", "The ground state's Fermi level lies about 0.5 eV below a gap of about 1.1 eV, with 2 holes between them for every 14 atoms.", "Spin–orbit coupling takes the ground state's density of states at the Fermi level from 1.00 to 0.53 per eV per atom. So large a change may come from a sharp peak, and is then unreliable."]}, "run_times": {"this_property": ["Our DFT code, r²SCAN+rVV10 single point with density of states, 2 runs (14 atoms, 5×5×5 k-mesh, 9×9×9 k-mesh for the density of states): 1.8 to 2.0 min each on 16 vCPUs (AMD EPYC).", "Of these, the runs added for the analysis of the shells (methods run: r²SCAN+rVV10) used 33 vCPU-minutes.", "Of these, the runs added for the analysis of the Fermi level (methods run: r²SCAN+rVV10) used 29 vCPU-minutes.", "A calculation may also rest on runs that weren't added for it."]}}